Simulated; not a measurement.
{"formula": "Tl2Ba2CaCu2O8", "space_group": "I4/mmm", "property": "sound speeds, the Debye temperature, and rough estimates of the thermal conductivity", "method": {"name": "Christoffel's equation for sound, starting from the crystal as relaxed in vdW-DF3-opt2", "program": "VASP 6.6.1", "run_in": "vdW-DF3-opt2", "by_quantity": ["Debye temperature, longitudinal speed of sound, transverse speed of sound: vdW-DF3-opt2, from the elastic constants"], "in_general": "The elastic constants, from strained cells in the ground state's own method, give the speeds and the Debye temperature. Cahill's model gives the conductivity of a glass, and Slack's formula a rough one for the crystal, with no scattering calculated and the anharmonicity guessed from Poisson's ratio. In our test on 51 measured crystals, with r²SCAN's elastic constants, Slack's was typically off by a factor of 2.6, either way. The ground state's own program gives the stresses. Our own scripts fit the elastic constants to them, and apply the published formulas."}, "structure": {"cell": {"a": 3.843, "c": 29.87}, "sites": [["Tl", "4e", 0, 0, 0.2883], ["Ba", "4e", 0, 0, 0.1173], ["Ca", "2a", 0, 0, 0], ["Cu", "4e", 0, 0, 0.4498], ["O", "4e", 0, 0, 0.2184], ["O", "4e", 0, 0, 0.3564], ["O", "8g", 0, 0.5, 0.0518]], "relaxed_in": "vdW-DF3-opt2", "starting_structure": "a calculated one from the Materials Project"}, "values": {"longitudinal_sound_speed_of_a_polycrystal_in_km/s": 4.63, "shear_sound_speed_of_a_polycrystal_in_km/s": 2.56, "Debye_mean_of_the_sound_speeds_in_km/s": 2.84, "highest_sound_speed_in_any_direction_in_km/s": 4.99, "lowest_sound_speed_in_any_direction_in_km/s": 2.36, "acoustic_impedance_of_a_polycrystal_in_MRayl": 34.1, "Debye_temperature_from_the_elastic_constants_in_K": 345, "least_lattice_thermal_conductivity_at_300_K_by_Cahill's_model_in_W/(m_K)": 0.83, "lattice_thermal_conductivity_at_300_K_by_Slack's_formula_in_W/(m_K)": null}, "notes_on_the_results": {"notes": ["Sound, from the elastic constants by VASP's vdW-DF3-opt2: in a polycrystal 4.63 km/s lengthwise and 2.56 in shear, from a bulk modulus of 93.7 GPa, a shear modulus of 48.3 GPa and a density of 7.37 g/cm³. Its acoustic impedance is 34.1 MRayl.", "The three waves' speeds in km/s are 4.85, 2.89 and 2.36 along a; 4.35, 2.36 and 2.36 along c. Over all directions they range from 2.36 to 4.99.", "Debye temperature: 345 K, from a mean speed of 2.84 km/s, which is over the single crystal's directions and weights the slowest waves most.", "Cahill's model gives 0.83 W/(m K) at 300 K for the conductivity that its lattice would have as a glass, which is roughly the least that it could have.", "In vdW-DF3-opt2 it is a metal, whose electrons carry and scatter heat, so Slack's estimate is left out."]}, "run_times": {"this_calculation": ["The learned potential PET-OMat, finite-difference Hessian to precondition DFT's relaxation, 4 runs (15 atoms): 13 s each on 4 vCPUs (AMD EPYC), summing to 52 s.", "VASP, vdW-DF3-opt2 relaxation in a fixed cell for the elastic constants, 4 runs (15 atoms, 15×15×15 k-mesh): from 69 min (4 steps) to 5.0 h (5 steps) on 32 vCPUs, summing to 11 h.", "Together these used 340 vCPU-hours."]}}